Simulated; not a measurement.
{"step": "CH3O* → CH3* + O*", "face": "θ-CuAl₂(101)", "about": "Part of a network of reactions for the thermal atomic layer deposition of CuAl2 on itself. The slab was cut from the crystal at rev-vdW-DF2's lattice (a = 6.044, c = 4.870 Å), and is 6.3 Å thick, with its lowest 42% of atoms held and Al and Cu outermost. In rev-vdW-DF2 its surface energy is 20% above that of the lowest face that was tried, (001), at chemical potentials midway between those of the film's equilibria with its two neighbouring solids. In rev-vdW-DF2's tests of this slab with Cl, CO and an adatom, a finer k-mesh than the energies' moved an energy of adsorption by up to 0.03 eV (2.5%), a wider cell (where the site was the same) by 0.01 eV (1.1%), and more held layers by 0.11 eV (10.4%), where the percentages are of those energies' mean size. By rev-vdW-DF2's static energies this ending would take up more Al even at the film's Al-poor limit, so a lone fragment here binds to a face that would probably be partly covered. The film is taken to be this form of the crystal, though it may grow in another, or be amorphous.", "method": "Plane-wave PAW DFT in our DFT code. rev-vdW-DF2 made the structures and vibrations, from starts that learned potentials proposed, and r²SCAN+rVV10, optB88-vdW and RPBE are single points on those structures. optB88-vdW is close kin to rev-vdW-DF2, so their agreement shows little, and RPBE has no dispersion, so it binds large fragments too weakly. A star marks what is adsorbed. Each fragment is alone in its cell on a clean face, where a film that grows is crowded and rough. Energies are electronic, with no zero-point energy unless they say so. The slab is Al48Cu24, with its lowest 30 atoms held, in a cell of 1.41 nm² by 22.5 Å, with a dipole correction. Its k-mesh is 2×2 shifted for structures and 3×3 shifted for energies, which are extrapolated from a Gaussian smearing of 0.2 eV. Each energy had a search for lower electronic states. rev-vdW-DF2's also tested for a magnet, and the other methods have spin only where it found one. Wavenumbers are with the slab held still, so by the reduced mass the stretch of a bond to one of its atoms is too low, by up to about half where that atom is much the lighter. Reactants and products are each at their lowest found, and apart, from runs that aren't among those timed here. Atoms count as bonded within 1.22 times the sum of their covalent radii plus 0.1 Å, and hollows of different stacking aren't told apart.", "search": "The learned potential PET-MAD began 18 scans and 40 guesses with the bonds half made, and refined the lowest, which it also tried at 24 other places. Another learned potential climbed from 32 copies of the lowest tops. DFT tried 4 of the lowest paths, and a lower one may exist. Moves between sites and conformers are taken to be faster than the step. One calculator jumped between all these structures, which is the likely cause of any warning on its trajectory's energy.", "known_errors": ["Against 15 barriers of small molecules on Ru, Rh, Ir and NiAl, derived from measurements (three are those of functionals that match molecular beams, one of them RPBE), the mean absolute error was 0.41 eV (46% of the mean size) in rev-vdW-DF2, 0.50 (55%) in r²SCAN+rVV10, 0.35 (39%) in optB88-vdW and 0.16 (18%) in RPBE. On average rev-vdW-DF2 put the 7 from the gas 0.56 eV (77%) too low, the 5 splittings on the surface 0.29 eV (31%) too low and the 3 recombinations 0.28 eV (22%) too high. In rev-vdW-DF2, 29 differences between them of over 0.2 eV (0.87 on average) were 58% off, and 86% had the right sign. So rev-vdW-DF2 missed our pass mark (0.2 eV and 25%, with differences under 50% off and 85% right in sign). RPBE met it. Trends between faces are barely tested. No measured case had a halogen, a precursor or a large ligand, or was on Mo or a silicide.", "A random 162 steps were searched again on PET-MAD alone, about three times as hard and from another seed. In rev-vdW-DF2 its top was over 0.1 eV lower (about 14% of a typical barrier) in 24, and that much higher in 11. Only 10 of the lower ones were converged saddles that lead to the products, and those were at most 0.5 eV lower.", "As a test of the program alone, VASP made r²SCAN+rVV10 single points on the same structures for 1099 steps of smaller fragments without spin. Its barriers differed from our DFT code's by a mean 0.004 eV (0.6% of their mean size), and by at most 0.03."], "outcome": "The top is a saddle that was converged on DFT's forces, with a negative curvature along its mode. DFT relaxations from its two sides gave the structures before and after it. Those could stop at 0.05 eV/Å, so either may be a shelf and no true minimum.", "top_above_the_reactants_eV": {"rev-vdW-DF2": 1.44, "r²SCAN+rVV10": 1.44, "optB88-vdW": 1.38, "RPBE": 1.4, "range": "0.06 eV, 4% of their mean size (0.06 eV without RPBE)"}, "reaction_energy_eV": {"rev-vdW-DF2": -1.2, "r²SCAN+rVV10": -1.45, "optB88-vdW": -1.31, "RPBE": -0.94, "range": "0.51 eV, 42% of their mean size (0.25 eV without RPBE)", "signs": "agree"}, "rates": {"about": "By transition-state theory, at kT/h over the highest in free energy of the top and the two sides, with no tunnelling, diffusion or count of equivalent paths. Where two fragments meet, a constant is per site, and is to be multiplied by both coverages. The adsorbate's atoms vibrate harmonically on a rigid slab, with imaginary modes and those under 50 cm⁻¹ raised to that, which understates the entropy of what is loosely bound.", "°C": [200, 300, 400], "forward": {"rev-vdW-DF2_zero_point_change_to_the_top_eV": -0.14, "rev-vdW-DF2_prefactor_over_the_top_at_300_°C_per_s": "1.8e+13", "log10_rate_constant_per_s": {"rev-vdW-DF2": [-0.7, 1.8, 3.6], "r²SCAN+rVV10": [-0.7, 1.8, 3.6], "optB88-vdW": [-0.1, 2.3, 4.0], "RPBE": [-0.3, 2.2, 3.9], "range": [0.6, 0.5, 0.4], "range_without_RPBE": [0.6, 0.5, 0.4]}}, "backward": {"rev-vdW-DF2_zero_point_change_to_the_top_eV": -0.04, "rev-vdW-DF2_prefactor_over_the_top_at_300_°C_per_s": "2.4e+13", "log10_rate_constant_per_s": {"rev-vdW-DF2": [-14.3, -9.4, -6.0], "r²SCAN+rVV10": [-17.0, -11.6, -7.9], "optB88-vdW": [-15.0, -10.0, -6.4], "RPBE": [-11.1, -6.8, -3.7], "range": [5.9, 4.8, 4.2], "range_without_RPBE": [2.7, 2.2, 1.9]}}}, "in_rev-vdW-DF2": {"apart": {"CH3O*": "O to 2 Al", "CH3*": "C to 1 Al", "O*": "O to 3 Al"}, "along_the_path": {"before": {"eV_against_the_top_on_the_structures_mesh": -1.44, "parting_C1–O5_Å": 1.45, "bonded": "O to 2 Al"}, "top": {"eV_against_the_top_on_the_structures_mesh": 0.0, "parting_C1–O5_Å": 2.17, "bonded": "O to 2 Al and 1 Cu"}, "after": {"eV_against_the_top_on_the_structures_mesh": -2.01, "parting_C1–O5_Å": 3.07, "bonded": "C to 1 Al; O to 2 Al and 1 Cu"}}, "at_the_top": {"bonds_to_the_slab_Å": {"O5–Al(s)": [1.79, 1.88], "O5–Cu(s)": [2.17]}, "own_bonds_Å": {"C1–H2": 1.09, "C1–H3": 1.09, "C1–H4": 1.09}, "bader_charge_e": -1.43, "bader_charges_e": {"C1": -0.09, "H2": 0.06, "H3": 0.04, "H4": 0.05, "O5": -1.48}, "work_function_eV": {"clean": 4.6, "with_it": 4.41}, "d_band_centre_of_the_bonded_atoms_when_clean_eV": -3.3, "moment_of_the_cell_μB": 0.35, "largest_move_of_a_slab_atom_Å": 0.74, "wavenumbers_cm-1": "360i 51 78 137 179 331 509 546 607 896 1346 1375 3004 3158 3185", "structure_Å": "C1 0.00 0.00 2.55; H2 0.86 -0.51 2.97; H3 0.12 1.06 2.31; H4 -0.98 -0.33 2.88; O5 0.42 -1.16 0.76; Al(s) 1.92 -1.15 -0.37; Cu(s) 0.03 -2.99 -0.33; Al(s) -0.89 -0.18 0.03"}}, "run_times": ["a search for a fragment's poses with the learned potential PET-MAD (77 atoms): 207 s on 16 vCPUs (AMD EPYC).", "a search for a step's saddles with the learned potential PET-MAD (77 atoms): 895 s on 16 vCPUs (AMD EPYC).", "rev-vdW-DF2 search for a saddle and its ends in our DFT code, with the learned potential PET-MAD choosing the steps, 2 runs (77 atoms): 369 to 936 s each on 16 vCPUs (AMD EPYC).", "rev-vdW-DF2 relaxation of a slab in our DFT code (72 atoms): 53 s on 16 vCPUs (Intel Xeon).", "rev-vdW-DF2 single point on a slab in our DFT code, with a search for lower electronic states, 3 runs (72 to 77 atoms): 18 to 553 s each on 16 vCPUs (AMD EPYC, Intel Xeon).", "r²SCAN+rVV10 single point on a slab in our DFT code, with a search for lower electronic states, 2 runs (72 to 77 atoms): 152 to 311 s each on 16 vCPUs (AMD EPYC, Intel Xeon).", "optB88-vdW single point on a slab in our DFT code, with a search for lower electronic states, 2 runs (72 to 77 atoms): 28 to 272 s each on 16 vCPUs (AMD EPYC).", "RPBE single point on a slab in our DFT code, with a search for lower electronic states, 2 runs (72 to 77 atoms): 21 to 330 s each on 16 vCPUs (AMD EPYC, Intel Xeon).", "searches for saddles and their ends with a learned potential, and not DFT (77 atoms): 8 s on one shared H100.", "rev-vdW-DF2 force constants of an adsorbate by finite differences in our DFT code (77 atoms): 416 s on 16 vCPUs (AMD EPYC)."]}